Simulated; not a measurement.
{"formula": "La5ScMg2", "space_group": "I4/mmm", "property": "magnetic ground state among collinear orders", "method": {"name": "r²SCAN", "program": "dft", "known_error": "On metals with no moment on V to Ni or in an f shell in our tests, it told rightly whether a magnet has a net moment or is an antiferromagnet in 4 of 7, gave moments to 7 of 18 that have no magnetic order, and made weak magnets' moments several times too large. Its competing phases and elements may have used any of our builds. Put on one zero, their energies agreed within 0.13 meV per atom in nine of ten, but about one magnetic run in fifty ended in another state."}, "notes": ["The moments are spins alone, and a site's is that within a sphere whose radius is about 0.4 of its atom's shortest bond.", "A label such as La1 counts that element's sites, in the structure's order."], "caution": "Some of these results are doubtful; see the notes after them.", "values": {"magnetic_order": "antiferromagnetic", "kind_of_order_is_decided_in_this_method": false, "net_moment_μB_per_formula_unit": 0.0, "site_moments_μB": {"La1": [0.2, -0.2], "Sc": [0.08, -0.08]}, "list_of_orders": [{"order": "the ground state's order (spins opposed in all of the La1–La1 pairs at 6.99 Å)", "energy_meV_per_magnetic_atom": -1.8}, {"order": "no moments", "energy_meV_per_magnetic_atom": 0}]}, "structure": {"cell": {"a": 8.191, "c": 7.817}, "sites": [["La", "2a", 0, 0, 0], ["La", "8f", 0.25, 0.25, 0.25], ["Sc", "2b", 0, 0, 0.5], ["Mg", "4c", 0, 0.5, 0]], "relaxed_in": "r²SCAN", "starting_structure": "a calculated one from the Alexandria database"}, "ground_state": {"method": "r²SCAN", "program": "dft", "energy_above_hull_meV_per_atom": 94}, "notes_on_the_results": {"notes": ["By their coarse meshes of k-points, the list's energies can be several meV off.", "The magnetic order is undecided, since the lowest states are too close to rank with confidence. The values are for one of them. Spins are opposed in all of the La1–La1 pairs at 6.99 Å and in none at 7.82 Å. The spins form alternating (100) layers, 4.1 Å apart. Only some starts reach its moments, and DFT often gives such a metal moments that the real one lacks, so this one's may not be real.", "This is the lowest state found from nine collinear starts. The list's distances and energies, per magnetic atom, are from rougher runs with fewer k-points, on the structure relaxed from parallel spins. With the full k-points, and relaxed only where that promised a gain, this state lies 2.4 meV per magnetic atom below the state without moments. Relaxing this order promised next to no gain, so its structure is the one to which the parallel start relaxed. The atoms that count as magnetic here are 1/5 of the La."]}}